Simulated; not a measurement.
{"formula": "BaLaAg3", "space_group": "Cmcm", "property": "magnetic ground state among collinear orders", "method": {"name": "r²SCAN", "program": "dft", "known_error": "On metals with no moment on V to Ni or in an f shell in our tests, it told rightly whether a magnet has a net moment or is an antiferromagnet in 4 of 7, gave moments to 7 of 18 that have no magnetic order, and made weak magnets' moments several times too large. Its competing phases and elements may have used any of our builds. Put on one zero, their energies agreed within 0.13 meV per atom in nine of ten, but about one magnetic run in fifty ended in another state."}, "notes": ["The moments are spins alone, and a site's is that within a sphere whose radius is about 0.4 of its atom's shortest bond.", "The polarisation is averaged over about 0.1 eV."], "caution": "Some of these results are doubtful; see the notes after them.", "structure": {"cell": {"a": 4.202, "b": 29.188, "c": 4.771}, "sites": [["Ba", "4c", 0, 0.0735, 0.25], ["La", "4c", 0, 0.7928, 0.25], ["Ag", "4c", 0, 0.3776, 0.25], ["Ag", "4c", 0, 0.4748, 0.25], ["Ag", "4c", 0, 0.6777, 0.25]], "relaxed_in": "r²SCAN", "starting_structure": "a calculated one from the Alexandria database"}, "values": {"magnetic_order": "ferromagnetic", "kind_of_order_is_decided_in_this_method": false, "net_moment_μB_per_formula_unit": 0.41, "magnetisation_T": 0.032, "site_moments_μB": {"La": 0.15}, "spin_polarisation_at_fermi_level_percent": 8, "list_of_orders": [{"order": "parallel spins", "energy_meV_per_magnetic_atom": 0}, {"order": "parallel spins with another filling of the orbitals", "energy_meV_per_magnetic_atom": 8.3}, {"order": "no moments", "energy_meV_per_magnetic_atom": 24}]}, "ground_state": {"method": "r²SCAN", "program": "dft", "energy_above_hull_meV_per_atom": 29}, "notes_on_the_results": {"notes": ["By their coarse meshes of k-points, the list's energies can be several meV off.", "The magnetic order is undecided, since a rougher run with opposed spins, which are slight within the atomic spheres, ended near or below parallel spins and wasn't followed up. The values are for the lowest of the other states. DFT often gives a metal weak moments that the real one lacks, so this one's may not be real.", "No state is clearly lower than this one, of those found from ten collinear starts. The list's distances and energies, per La, are from rougher runs with fewer k-points, on the structure relaxed from parallel spins. With the full k-points, and relaxed only where that promised a gain, the best other state lies 29 meV per La higher. One rougher run, whose opposed spins are slight within the atomic spheres, ended 1.9 meV per La below parallel spins, and isn't counted among the other states. So parallel spins may lead by less or not at all."]}}